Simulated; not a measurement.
{"formula": "SrSc2S4", "space_group": "Pnma", "property": "point defect", "of": {"defect": "interstitial S"}, "method": {"name": "r²SCAN supercell at one k-point, searched from several starting structures in PBEsol, corrected for its size, and set against HSE06's band edges", "program": "VASP 6.6.1, with our DFT code for the band edges and the permittivity, and pydefect 0.10.1 for the correction", "known_error": "This sort of defect wasn't checked systematically, but donors' levels deeper than 0.1 eV were 0.4 eV from measured ones on average, and anion vacancies' 0.6 eV; formation energies were 0.5 eV off for Schottky and Frenkel pairs, nearly all in halides, and a like calculation of neutral oxygen vacancies was 0.8 eV off."}, "notes": ["Charges from 0 to −2 were calculated, in a supercell of 84 atoms whose images lie 11.4 Å apart. There, at one mean-value k-point, away from Γ, VASP relaxed nine defect structures with PBEsol, and then, with r²SCAN, the best at each charge that the defect held. A relaxation stops, often at its first step in the second functional, once it is predicted to gain under 4 meV more in the first or 8 meV in the second, and that gain is counted. One that runs out of steps may have up to 50 meV left. The size correction (after Kumagai and Oba) uses a static permittivity of 15.1 to 18.8 by axis.", "Each charge's spin was chosen at a k-point that splits degenerate levels, and in PBEsol unless another came close there, so a higher one may be the true one. Only its likeliest places were calculated, so a lower one may have been missed. Only the nearest neighbours are listed, so longer bonds may be left out.", "The remaining notes are on the crystal's structure and ground state.", "The gap in r²SCAN is typically 20 to 30% too narrow, by our tests."], "caution": "Some of these results are doubtful; see the notes after them.", "structure": {"cell": {"a": 11.692, "b": 3.793, "c": 13.707}, "sites": [["Sr", "4c", 0.2392, 0.25, 0.1661], ["Sc", "4c", 0.0598, 0.25, 0.3903], ["Sc", "4c", 0.0811, 0.25, 0.9014], ["S", "4c", 0.0863, 0.25, 0.5747], ["S", "4c", 0.2964, 0.25, 0.8398], ["S", "4c", 0.3777, 0.25, 0.5269], ["S", "4c", 0.4721, 0.25, 0.2844]], "relaxed_in": "r²SCAN", "starting_structure": "a measured one from the Crystallography Open Database"}, "values": {"host_band_gap_eV": 2.33, "stable_charges": [0, -2], "further_charges_may_be_stable": true, "transition_levels": [{"charges": "0/-2", "above_valence_band_eV": 2.06, "below_conduction_band_eV": 0.27}], "formation_energy_with_fermi_level_at_valence_band_top_eV": {"0": 1.45, "-1": 3.73, "-2": 5.57}, "formation_energy_with_fermi_level_in_mid_gap_eV": 1.45, "growth_for_these_energies": {"favours_the_defect": "most", "chemical_potentials_from_elements_at_0_K_eV": {"S": 0.0}, "in_equilibrium_with": ["elemental S"]}, "opposite_growth": {"chemical_potentials_from_elements_at_0_K_eV": {"S": -2.54}, "in_equilibrium_with": ["solid SrS from the Materials Project", "solid Sc₅S₆ from Alexandria"], "adds_to_formation_energy_eV": 2.54}, "capture_of_a_carrier": {"charge_before": -2, "captures": "hole", "zero_phonon_line_eV": 1.84, "relaxation_energy_eV": 0.89, "mean_phonon_energy_meV": 28, "huang_rhys_factor": 31.4, "classical_barrier_to_nonradiative_capture_eV": 0.25, "emission_peak_if_radiative_eV": 0.95, "emission_width_at_300_K_eV": 0.53}}, "ground_state": {"method": "r²SCAN", "program": "our DFT code", "energy_above_hull_meV_per_atom": 0, "magnetic_order": "none"}, "notes_on_the_results": {"notes": ["Aligned by the mean electrostatic potential, HSE06's valence-band top lies 0.34 eV below r²SCAN's, and its conduction-band bottom 0.26 eV above r²SCAN's, whose gap is 1.73 eV with the supercell's settings. Unless it is said below, a deep level stays put while those edges move, so its depth changes by that edge's shift.", "The level (0/−2) takes more than one electron at once (negative U), and there the charge −1 lies 0.22 eV higher.", "At a charge of −2, it has 3 Sc at 2.60 to 2.69 Å, 3 S at 2.80 to 2.90 Å and 2 Sr at 2.82 Å, and one S atom has moved 1.3 Å away from it. At a charge of 0, it has 1 S at 2.04 Å, and one S atom has moved 1.0 Å away from it.", "At a charge of −2 the defect can capture a hole from the valence-band top, which frees 1.84 eV. The atoms then move, by 4.3 amu^½ Å in mass-weighted distance, and give 0.89 eV to phonons, so the emission peaks at 0.95 eV. Of that relaxation, 0.15 eV is the correction for the cell's size, mostly for the ions' polarisation beyond it. The motion and its forces are only those within the cell. By the forces that set off that motion, the phonons' mean energy is 28 meV, and so the Huang–Rhys factor is 31. That makes the band 0.37 eV wide at half its height in the cold, and 0.53 eV at 300 K. The two states' parabolas cross 0.25 eV up, which is the classical barrier to capture without light. Any error in HSE06's gap passes into these energies. This capture is at the level (−1/−2), 1.84 eV above the valence-band top and 0.49 eV below the conduction-band bottom. That isn't among the levels above, since the state at a charge of −1 misses being stable by 0.22 eV where it comes nearest. In that state, with one unpaired electron and 71% of the atoms' spin on two S, it has 1 S at 2.36 Å, 2 Sc at 2.58 Å and 2 Sr at 2.80 Å, and one S atom has moved 1.3 Å away from it. Stiff modes rule the phonons' mean energy, so the Huang–Rhys factor is a lower bound. In our tests in GaN, this method's emission peaks were 0.15 to 0.9 eV too low.", "No run was made at a positive charge, since the search stops where PBEsol shows no level of the defect's own for more holes, so such a state isn't ruled out. That near the conduction-band bottom, and at so high a charge, (0/−2) may not lie in the gap at all, given the error of the correction for the cell's size."]}, "run_times": {"this_property": ["Our DFT code, r²SCAN single point (28 atoms, 20 k-points): 49 s on 4 vCPUs (Intel Xeon Platinum 8259CL).", "Our DFT code, HSE06 single point with band energies (28 atoms, 24 k-points, bands at 2 k-points): 4.1 min on 32 vCPUs (AMD EPYC).", "Our DFT code, r²SCAN single point with band energies (28 atoms, 48 k-points, bands at 4 k-points): 11 s on 16 vCPUs (AMD EPYC).", "Our DFT code, r²SCAN DFPT Γ-point phonons, permittivity and Born charges with their ground state (28 atoms, 24 k-points, further k-points of its own for the field's response): 2.6 min on 16 vCPUs (AMD EPYC).", "pydefect, finite-size charge corrections, 17 runs: 2 to 6 s each on 4 vCPUs (AMD EPYC), summing to 56 s.", "Its runs, timed or not, include those on the perfect crystal, and any on an element, but not those behind its hull of competing phases."]}}